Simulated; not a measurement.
{"material": "amorphous SiO₂/largely crystalline HfO₂ with an oxide layer of 75% Ca and 25% Sc", "family": "dipole layers between amorphous silica and largely crystalline hafnia", "design": {"dopant": "Ca", "codopant": "Sc", "share": 25}, "added_cations_1e14_per_cm2": {"Ca": 5.44, "Sc": 1.81}, "method": "Learned potentials made this structure. NEP89 quenched the two films, and PET-MAD relaxed them, and then, with every mass set to 25 u, melted the middle of the stack at 5000 K, held it at 3200 K for 4.5 ps, cooled it to 1400 K in 9 ps and then to 100 K, and relaxed it. r²SCAN at 500 eV (PAW, Γ point, dipole correction) then relaxed it for up to 12 steps, towards 0.12 eV/Å. Atoms tagged 0 stayed where the potentials put them, and those tagged 2 moved as one body. The undoped stacks' and crystalline oxides' values were calculated beforehand in the DFT code, with the same PAW files. A threshold shift is the vacuum step of a blank, which is the same stack with a layer of HfO₂, less this stack's.", "check_against_measurements": "This method missed its check: for six elements, differences between mean shifts were 0.32 V off, where 0.25 was allowed and predicting no change gives 0.44. That supports a large change's direction, and not its size. The other quantities are unchecked. No measured shift was compared for Ca. Measured with Sc alone, in other stacks: −0.05 V for a whole film of its oxide, with fixed charge taken out (Adachi et al., ECS Transactions 11(4), 157, 2007).", "limits": "There is no silicon channel, gate metal or fixed charge, and the layer was put at the interface by hand. The potentials have no explicit long-range electrostatics. PET-MAD's energies favour large dipoles more than r²SCAN's do, so it probably exaggerates differences between layers. The slab's free faces can set its gap. The melt's height is fixed by an assumed volume for each oxide, which the added thickness mostly repeats.", "note": "This is one small glass. Its step scatters from glass to glass by 0.6 to 1.2 V, depending on the layer, so only the mean of many is a prediction. A state's shares are as the DFT code divides it among the atoms, and another division would give other shares.", "zero_of_the_shifts": "The blank only adds HfO₂ to HfO₂, which should shift nothing, yet its vacuum step lies 0.26 ± 0.05 V from that of the stack with no layer, for an unknown cause. So the zero of these shifts is unsure by about that much, and those from the blank were mostly more negative than the measured ones.", "threshold_shift_of_all_cells_V": {"mean": -0.64, "standard_error": 0.078, "cells": 128, "mean_from_the_stack_with_no_layer": -0.376}, "r2SCAN": {"vacuum_step_hafnia_less_silica_eV": -0.72, "slab_gap_eV": 4.263, "highest_filled_state_shares": {"O": 0.93, "Si": 0.0, "Hf": 0.01, "Sc": 0.03, "Ca": 0.02}, "lowest_empty_state_shares": {"O": 0.39, "Si": 0.0, "Hf": 0.61, "Sc": 0.0, "Ca": 0.0}, "threshold_shift_V": -0.873, "largest_force_left_eV_per_angstrom": 0.107, "dopants": {"Ca": {"effective_coordination_number": 4.68, "oxygen_bond_angstrom": 2.339, "share_of_its_oxygens_on_Si": 0.48, "share_of_its_oxygens_on_Hf": 0.48}, "Sc": {"effective_coordination_number": 4.32, "oxygen_bond_angstrom": 2.027, "share_of_its_oxygens_on_Si": 0.6, "share_of_its_oxygens_on_Hf": 0.4}}, "Si_O_Si_bridges": 42, "oxygens_on_one_Si": 12, "O_O_bonds": 0}, "structure_from_the_learned_potentials": {"cell_angstrom": [10.5, 10.5, 29.0], "elements": "O O O Si O O Si O O Si Si Si O O Si Si O Si O Si O Si Si Si O O Si O Si O O O Si Si O O Si O O Si O O Si O O O O O O O O O O Si O Si Si O O Si O O O O O O O O Si O O O O O O O Hf Hf Hf Hf Hf Hf O Hf O Hf O O O O Hf O Hf O O O Hf O O Hf O O O O O O Hf Hf O O O O Hf Hf O O O O O O O O O O Hf O O O O O Hf Hf Hf Hf O Hf O Hf O O O O O Hf O O O O Sc O Ca Ca O O Ca O Sc Ca O Ca Ca", "tags": "10010000100000111011110111110010001010000100001011110011000110000111010121122221211111121222112222112211111121212121211121222121221122221212122111111111111111111", "positions_angstrom": [[7.652, 7.753, 17.532], [1.394, 6.51, 7.626], [8.62, 4.161, 5.369], [0.588, 6.478, 11.236], [8.257, 10.079, 8.909], [5.277, 7.773, 5.841], [3.845, 8.242, 6.409], [9.301, 0.424, 6.807], [5.13, 8.608, 10.15], [4.896, 7.31, 9.119], [1.675, 0.043, 8.995], [8.517, 4.153, 8.497], [9.757, 8.275, 7.54], [2.667, 0.768, 7.958], [8.257, 9.795, 10.541], [9.603, 0.003, 15.105], [10.19, 0.949, 16.318], [6.628, 7.547, 6.695], [4.291, 6.137, 10.014], [3.173, 1.15, 11.183], [4.452, 5.598, 12.571], [10.056, 8.978, 12.687], [4.367, 3.67, 6.412], [4.627, 9.025, 11.654], [9.033, 9.197, 15.83], [10.114, 5.206, 11.716], [8.55, 4.732, 11.387], [0.51, 7.714, 12.297], [2.022, 5.938, 6.244], [6.277, 7.185, 8.262], [9.748, 9.921, 11.356], [3.202, 4.806, 6.277], [3.911, 0.792, 6.947], [8.727, 9.536, 7.458], [6.449, 2.609, 9.875], [3.847, 7.892, 8.013], [8.371, 7.721, 16.004], [3.892, 2.138, 5.989], [4.679, 3.568, 8.001], [0.535, 7.675, 8.347], [0.061, 2.708, 6.538], [7.496, 0.589, 11.213], [7.195, 4.681, 6.039], [7.486, 8.92, 6.627], [1.434, 8.998, 8.591], [0.747, 5.16, 5.527], [7.715, 8.363, 10.958], [3.81, 9.864, 6.166], [0.128, 7.03, 9.791], [8.424, 3.088, 11.644], [4.226, 0.096, 11.841], [2.37, 2.053, 12.23], [7.202, 4.192, 7.577], [10.064, 4.243, 6.189], [7.694, 5.603, 12.392], [3.586, 6.373, 11.518], [5.148, 2.332, 8.93], [7.341, 6.294, 5.978], [0.371, 0.977, 8.793], [7.027, 2.141, 11.357], [2.109, 0.131, 10.51], [2.702, 7.331, 5.654], [9.688, 4.899, 7.64], [8.979, 2.593, 8.614], [5.714, 4.137, 5.561], [3.404, 7.968, 11.856], [6.014, 2.268, 12.581], [8.257, 4.967, 9.837], [9.943, 1.676, 7.662], [2.054, 5.82, 11.316], [5.21, 1.019, 7.943], [9.5, 6.609, 15.878], [9.993, 0.841, 23.631], [10.025, 9.709, 19.992], [1.652, 1.4, 18.866], [1.243, 3.234, 21.615], [2.996, 4.651, 22.096], [1.243, 1.989, 23.203], [8.249, 7.233, 23.206], [1.829, 2.864, 15.787], [6.495, 4.652, 22.096], [8.271, 3.389, 19.428], [6.65, 1.919, 16.295], [8.344, 8.637, 19.386], [8.658, 3.797, 17.551], [2.926, 0.142, 17.878], [5.322, 6.876, 18.566], [8.255, 8.483, 21.624], [9.83, 2.037, 19.444], [1.245, 5.762, 21.816], [9.996, 9.898, 22.109], [1.247, 8.483, 21.623], [1.157, 3.244, 19.46], [9.856, 7.304, 19.253], [9.999, 8.53, 23.585], [2.995, 8.532, 23.579], [8.244, 1.986, 23.201], [2.993, 3.284, 23.571], [4.646, 4.088, 17.853], [5.606, 7.796, 16.699], [9.994, 3.282, 23.576], [4.744, 0.513, 21.812], [1.187, 9.451, 17.941], [8.304, 10.336, 18.197], [6.426, 9.375, 19.854], [4.311, 6.336, 16.32], [4.571, 8.41, 19.622], [3.512, 5.794, 18.191], [4.746, 5.766, 21.808], [0.14, 10.076, 13.826], [6.492, 3.283, 23.567], [3.01, 4.181, 19.861], [2.993, 9.9, 22.105], [6.406, 0.585, 17.676], [3.0, 6.089, 23.624], [6.512, 4.401, 19.999], [8.247, 0.51, 21.817], [10.071, 4.509, 19.93], [3.42, 3.56, 14.957], [4.563, 1.231, 18.479], [2.994, 0.843, 23.627], [7.004, 7.365, 15.14], [1.242, 0.511, 21.818], [4.742, 3.239, 21.612], [6.494, 9.9, 22.104], [4.178, 9.018, 17.691], [6.496, 6.089, 23.623], [6.028, 9.774, 16.174], [8.25, 3.234, 21.615], [8.247, 5.762, 21.812], [10.284, 0.444, 18.355], [5.022, 3.063, 19.46], [4.743, 1.989, 23.197], [4.748, 7.236, 23.202], [9.995, 6.088, 23.628], [9.996, 4.649, 22.1], [6.814, 2.002, 19.206], [1.246, 7.234, 23.207], [1.382, 3.843, 17.506], [6.497, 8.531, 23.576], [2.954, 9.656, 19.953], [4.746, 8.488, 21.62], [6.492, 0.843, 23.625], [1.275, 8.018, 19.4], [3.104, 7.029, 19.872], [7.652, 4.113, 14.89], [8.55, 0.982, 14.353], [3.979, 2.087, 10.103], [8.482, 2.717, 15.793], [5.692, 8.885, 12.864], [4.063, 3.491, 12.82], [5.489, 4.263, 15.765], [1.665, 6.594, 17.967], [2.543, 1.068, 16.194], [9.347, 5.259, 14.172], [0.18, 3.194, 14.616], [7.15, 7.532, 12.712], [6.307, 0.396, 14.134], [8.791, 8.318, 13.399], [10.156, 5.611, 17.744], [0.053, 1.836, 12.729]]}, "structure_after_r2SCAN": {"cell_angstrom": [10.5, 10.5, 29.0], "elements": "O O O Si O O Si O O Si Si Si O O Si Si O Si O Si O Si Si Si O O Si O Si O O O Si Si O O Si O O Si O O Si O O O O O O O O O O Si O Si Si O O Si O O O O O O O O Si O O O O O O O Hf Hf Hf Hf Hf Hf O Hf O Hf O O O O Hf O Hf O O O Hf O O Hf O O O O O O Hf Hf O O O O Hf Hf O O O O O O O O O O Hf O O O O O Hf Hf Hf Hf O Hf O Hf O O O O O Hf O O O O Sc O Ca Ca O O Ca O Sc Ca O Ca Ca", "tags": "10010000100000111011110111110010001010000100001011110011000110000111010121122221211111121222112222112211111121212121211121222121221122221212122111111111111111111", "positions_angstrom": [[8.005, 7.579, 17.316], [1.394, 6.51, 7.626], [8.62, 4.161, 5.369], [0.682, 6.355, 11.152], [8.257, 10.079, 8.909], [5.277, 7.773, 5.841], [3.845, 8.242, 6.409], [9.301, 0.424, 6.807], [5.14, 8.593, 10.142], [4.896, 7.31, 9.119], [1.675, 0.043, 8.995], [8.517, 4.153, 8.497], [9.757, 8.275, 7.54], [2.667, 0.768, 7.958], [8.31, 9.737, 10.518], [9.945, -0.133, 14.906], [10.576, 0.808, 16.096], [6.628, 7.547, 6.695], [4.338, 6.107, 9.989], [3.218, 1.09, 11.18], [4.565, 5.574, 12.534], [10.226, 8.89, 12.534], [4.367, 3.67, 6.412], [4.683, 8.97, 11.667], [9.36, 9.085, 15.656], [10.222, 5.066, 11.586], [8.619, 4.668, 11.343], [0.628, 7.577, 12.213], [2.022, 5.938, 6.244], [6.277, 7.185, 8.262], [9.86, 9.815, 11.208], [3.202, 4.806, 6.277], [3.911, 0.792, 6.947], [8.727, 9.536, 7.458], [6.477, 2.555, 9.849], [3.847, 7.892, 8.013], [8.716, 7.599, 15.805], [3.892, 2.138, 5.989], [4.679, 3.568, 8.001], [0.535, 7.675, 8.347], [0.061, 2.708, 6.538], [7.593, 0.539, 11.231], [7.195, 4.681, 6.039], [7.486, 8.92, 6.627], [1.434, 8.998, 8.591], [0.747, 5.16, 5.527], [7.742, 8.311, 10.897], [3.81, 9.864, 6.166], [0.155, 6.963, 9.756], [8.496, 3.027, 11.55], [4.278, 0.039, 11.803], [2.436, 1.993, 12.238], [7.202, 4.192, 7.577], [10.064, 4.243, 6.189], [7.843, 5.552, 12.385], [3.663, 6.329, 11.5], [5.148, 2.332, 8.93], [7.341, 6.294, 5.978], [0.371, 0.977, 8.793], [7.099, 2.088, 11.314], [2.118, 0.112, 10.507], [2.702, 7.331, 5.654], [9.688, 4.899, 7.64], [8.979, 2.593, 8.614], [5.714, 4.137, 5.561], [3.455, 7.911, 11.861], [6.116, 2.231, 12.557], [8.238, 4.971, 9.825], [9.943, 1.676, 7.662], [2.154, 5.715, 11.254], [5.21, 1.019, 7.943], [9.869, 6.515, 15.67], [10.408, 0.584, 23.378], [10.458, 9.469, 19.743], [2.062, 1.175, 18.629], [1.659, 2.977, 21.362], [3.411, 4.394, 21.843], [1.659, 1.732, 22.95], [8.664, 6.976, 22.953], [2.103, 2.652, 15.558], [6.911, 4.395, 21.843], [8.679, 3.195, 19.188], [7.044, 1.68, 16.068], [8.747, 8.419, 19.154], [9.064, 3.629, 17.322], [3.325, -0.072, 17.619], [5.706, 6.638, 18.31], [8.67, 8.226, 21.37], [10.235, 1.829, 19.186], [1.66, 5.505, 21.563], [10.412, 9.64, 21.856], [1.662, 8.226, 21.37], [1.56, 3.012, 19.225], [10.255, 7.091, 18.991], [10.415, 8.272, 23.332], [3.41, 8.274, 23.326], [8.66, 1.729, 22.948], [3.408, 3.027, 23.318], [5.04, 3.848, 17.599], [5.933, 7.569, 16.469], [10.409, 3.025, 23.323], [5.159, 0.256, 21.559], [1.593, 9.245, 17.683], [8.722, 10.128, 17.998], [6.817, 9.146, 19.596], [4.673, 6.101, 16.07], [4.956, 8.166, 19.376], [3.885, 5.557, 17.942], [5.162, 5.509, 21.555], [0.447, 9.932, 13.624], [6.908, 3.026, 23.314], [3.425, 3.945, 19.611], [3.408, 9.642, 21.852], [6.828, 0.364, 17.485], [3.415, 5.832, 23.371], [6.914, 4.181, 19.744], [8.662, 0.252, 21.564], [10.487, 4.292, 19.682], [3.666, 3.414, 14.772], [4.974, 0.983, 18.26], [3.41, 0.586, 23.374], [7.361, 7.191, 14.932], [1.658, 0.254, 21.565], [5.157, 2.982, 21.36], [6.91, 9.643, 21.851], [4.505, 8.752, 17.441], [6.912, 5.832, 23.37], [6.38, 9.57, 15.99], [8.666, 2.977, 21.362], [8.663, 5.505, 21.559], [10.695, 0.227, 18.13], [5.428, 2.838, 19.206], [5.158, 1.732, 22.944], [5.163, 6.978, 22.949], [10.411, 5.83, 23.375], [10.412, 4.392, 21.848], [7.235, 1.802, 18.945], [1.662, 6.977, 22.954], [1.762, 3.632, 17.277], [6.913, 8.274, 23.323], [3.353, 9.422, 19.702], [5.161, 8.231, 21.367], [6.908, 0.586, 23.372], [1.677, 7.81, 19.146], [3.489, 6.79, 19.624], [7.979, 3.948, 14.702], [8.907, 0.854, 14.137], [3.998, 2.079, 10.115], [8.861, 2.574, 15.589], [5.779, 8.817, 12.84], [4.167, 3.454, 12.642], [5.825, 4.024, 15.499], [2.062, 6.396, 17.701], [2.924, 0.892, 15.966], [9.628, 5.148, 14.024], [0.392, 3.077, 14.463], [7.27, 7.468, 12.689], [6.593, 0.317, 14.063], [8.925, 8.336, 13.255], [10.568, 5.416, 17.492], [0.127, 1.756, 12.57]]}, "run_times": ["melt and quench of 2 cells with the learned potential PET-MAD, 64 runs (161 atoms): 2,062 to 7,058 s each on 4 vCPUs (AMD EPYC, Intel Xeon).", "r²SCAN relaxation, 128 runs (161 atoms): 92 to 856 s each on 16 vCPUs (AMD EPYC, Intel Xeon).", "HSE06 single point, 4 runs (161 atoms): 427 to 442 s each on 16 vCPUs (AMD EPYC)."]}